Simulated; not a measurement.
{"formula": "BaMg2Ge2", "space_group": "I4/mmm", "property": "surface energy and work function", "of": {"face": "(1 0 3)", "termination": "Mg, with Ge at 0.29 Å beneath it as cut"}, "method": {"name": "r²SCAN on a slab", "program": "dft", "known_error": "In our r²SCAN tests, work functions were 0.2 eV too low on average and up to 0.7 (37 faces of 16 crystals), and five elements' mean surface energies within 21% of measurement; compounds' are untested."}, "notes": ["The surface stress is rough: in our test on one face of a metal, it went from 0.8 to 1.9 N/m with the mesh and the thickness.", "The slab is bare and stoichiometric. A learned potential (PET-OMat) chose its cut and starting positions, from which r²SCAN relaxed it. A reconstruction may have been missed, and no other thickness was tried."], "structure": {"cell": {"a": 4.666, "c": 11.353}, "sites": [["Ba", "2a", 0, 0, 0], ["Mg", "4d", 0, 0.5, 0.25], ["Ge", "4e", 0, 0, 0.3839]], "relaxed_in": "r²SCAN", "starting_structure": "a measured one from the Crystallography Open Database", "slab": {"atoms": 25, "thickness_A": 14.7, "surface_cell": {"a": 4.67, "b": 9.31, "gamma": 104.5}}}, "values": {"surface_energy_J_per_m2": 0.6, "work_function_eV": 3.31, "tensile_surface_stress_averaged_over_directions_N_per_m": 1.0, "outer_atoms_move_out_from_slab_middle_A": {"Mg": -0.2}}, "ground_state": {"method": "r²SCAN", "program": "dft", "energy_above_hull_meV_per_atom": 0, "magnetic_order": "none"}, "notes_on_the_results": {"notes": ["The cut breaks 14.3 Ba–Mg (3.67 Å), 9.5 Ba–Ge (3.55 Å), 4.8 Mg–Ge (2.78 Å), 4.8 Mg–Mg (3.30 Å) and 2.4 Ge–Ge (2.64 Å) bonds per nm², for the two new faces together."]}, "run_times": {"this_property": ["The learned potential PET-OMat, first guess at the structure, which DFT may not use (5 atoms): 11 s on 4 vCPUs (AMD EPYC).", "The learned potential PET-OMat, screening and relaxations of candidate slabs, 3 runs (at most 112 atoms): from 28 s (1 face) to 92 s (12 faces) on 16 vCPUs, summing to 2.5 min.", "r²SCAN relaxation in a fixed cell, 4 runs (cell with vacuum): from 39 s (30 atoms, 32 k-points, 5 steps) to 59 s (40 atoms, 24 k-points, 4 steps) on 16 vCPUs (AMD EPYC), summing to 3.2 min.", "r²SCAN single point, 6 runs: from 18 s (10 atoms, 864 k-points) to 71 s (40 atoms, 54 k-points, cell with vacuum) on 16 vCPUs (AMD EPYC), summing to 4.8 min.", "r²SCAN single point, 2 runs (5 atoms): 49 s (2,304 k-points) and 80 s (1,656 k-points) on 4 vCPUs (AMD EPYC).", "Together these used 3.0 vCPU-hours.", "These runs were for 4 cuts of its faces together."]}}